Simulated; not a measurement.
{"formula": "LiBiO2", "space_group": "Ibam", "property": "infrared spectrum", "method": {"name": "r²SCAN+rVV10, from the harmonic vibrations at Γ and the Born charges, with the response to a field in r²SCAN", "program": "dft", "known_error": "In our tests of r²SCAN on 200 measured infrared and Raman lines of 41 crystals, half of the frequencies were within 1.6% and nine in ten within 7%, soft ones worst, but no intensity was compared with a measurement."}, "notes": ["By symmetry, the optical modes are 7Ag + 8B1g + 4B2g + 5B3g, seen in Raman spectra alone; 4B1u + 6B2u + 7B3u, seen in infrared spectra alone; and 4Au, seen in neither.", "Only a few kinds of bond are examined in naming a mode's motion, so it may also stretch others.", "The lines are at their harmonic, transverse frequencies, and a negative one is imaginary. Stability away from Γ wasn't calculated. Intensities are areas, averaged over directions and for a mole of the formula as it's written. A relative one has the largest as 100, and is null where symmetry forbids the line. Brackets give the direction of the field that is absorbed. Only the main shares of the kinetic energy are given.", "The values leave out spin–orbit coupling.", "The remaining notes are on the crystal's structure and ground state.", "Without spin–orbit coupling, a wide gap in r²SCAN+rVV10 of an oxide of Bi is typically within about 10% of the measured edge of absorption.", "With spin–orbit coupling a gap in r²SCAN+rVV10 is usually too narrow, so it needn't be nearer the real one than the gap without."], "caution": "Some of these results are doubtful; see the notes after them.", "structure": {"cell": {"a": 5.301, "b": 18.138, "c": 4.658}, "sites": [["Li", "8g", 0, 0.2488, 0.25], ["Bi", "8j", 0.2434, 0.0896, 0], ["O", "8j", 0.153, 0.9167, 0], ["O", "8j", 0.2462, 0.7021, 0]], "relaxed_in": "r²SCAN+rVV10", "starting_structure": "a calculated one from the Materials Project"}, "values": {"infrared_active_lines": 17, "strongest_line_cm-1": null, "as_calculated_for_the_unstable_structure": {"strongest_line_cm-1": null, "its_intensity_km_per_mol": null, "total_intensity_km_per_mol": 3269, "highest_polar_longitudinal_frequency_cm-1": 742, "lines": [{"frequency_cm-1": -107, "symmetry": "B3g", "relative_intensity": null, "raman_active": true, "kinetic_energy": "O 95%", "motion": "stretches Bi–O"}, {"frequency_cm-1": -91, "symmetry": "B1u (∥ c)", "relative_intensity": 100, "raman_active": false, "kinetic_energy": "O 92%", "motion": "stretches Bi–O"}, {"frequency_cm-1": 42, "symmetry": "B3g", "relative_intensity": null, "raman_active": true, "kinetic_energy": "Bi 95%"}, {"frequency_cm-1": 47, "symmetry": "B1g", "relative_intensity": null, "raman_active": true, "kinetic_energy": "Bi 92%"}, {"frequency_cm-1": 65, "symmetry": "B3u (∥ a)", "relative_intensity": 0, "raman_active": false, "kinetic_energy": "Bi 73%, O 21%"}, {"frequency_cm-1": 82, "symmetry": "Au", "relative_intensity": null, "raman_active": false, "kinetic_energy": "Bi 98%"}, {"frequency_cm-1": 83, "symmetry": "B1g", "relative_intensity": null, "raman_active": true, "kinetic_energy": "Bi 95%"}, {"frequency_cm-1": 84, "symmetry": "B2g", "relative_intensity": null, "raman_active": true, "kinetic_energy": "Bi 100%"}, {"frequency_cm-1": 84, "symmetry": "Ag", "relative_intensity": null, "raman_active": true, "kinetic_energy": "Bi 82%, O 18%"}, {"frequency_cm-1": 132, "symmetry": "B1u (∥ c)", "relative_intensity": 0, "raman_active": false, "kinetic_energy": "O 59%, Li 33%"}, {"frequency_cm-1": 135, "symmetry": "B3u (∥ a)", "relative_intensity": 0, "raman_active": false, "kinetic_energy": "O 53%, Bi 28%, Li 19%"}, {"frequency_cm-1": 141, "symmetry": "B2u (∥ b)", "relative_intensity": 0, "raman_active": false, "kinetic_energy": "Bi 93%"}, {"frequency_cm-1": 145, "symmetry": "Ag", "relative_intensity": null, "raman_active": true, "kinetic_energy": "Bi 93%"}, {"frequency_cm-1": 184, "symmetry": "B3u (∥ a)", "relative_intensity": 0, "raman_active": false, "kinetic_energy": "O 90%"}, {"frequency_cm-1": 192, "symmetry": "B1g", "relative_intensity": null, "raman_active": true, "kinetic_energy": "O 99%"}, {"frequency_cm-1": 202, "symmetry": "B2u (∥ b)", "relative_intensity": 11, "raman_active": false, "kinetic_energy": "O 88%"}, {"frequency_cm-1": 210, "symmetry": "Ag", "relative_intensity": null, "raman_active": true, "kinetic_energy": "O 86%"}, {"frequency_cm-1": 284, "symmetry": "Au", "relative_intensity": null, "raman_active": false, "kinetic_energy": "O 70%, Li 28%"}, {"frequency_cm-1": 309, "symmetry": "B2g", "relative_intensity": null, "raman_active": true, "kinetic_energy": "Li 98%", "motion": "stretches Li–O"}, {"frequency_cm-1": 318, "symmetry": "B3g", "relative_intensity": null, "raman_active": true, "kinetic_energy": "O 86%"}, {"frequency_cm-1": 326, "symmetry": "B1g", "relative_intensity": null, "raman_active": true, "kinetic_energy": "O 98%"}, {"frequency_cm-1": 332, "symmetry": "B1u (∥ c)", "relative_intensity": 0, "raman_active": false, "kinetic_energy": "Li 100%", "motion": "stretches Li–O"}, {"frequency_cm-1": 346, "symmetry": "Ag", "relative_intensity": null, "raman_active": true, "kinetic_energy": "O 85%"}, {"frequency_cm-1": 347, "symmetry": "B3g", "relative_intensity": null, "raman_active": true, "kinetic_energy": "Li 99%", "motion": "stretches Li–O"}, {"frequency_cm-1": 357, "symmetry": "B2g", "relative_intensity": null, "raman_active": true, "kinetic_energy": "O 98%", "motion": "stretches Bi–O"}, {"frequency_cm-1": 359, "symmetry": "Au", "relative_intensity": null, "raman_active": false, "kinetic_energy": "Li 71%, O 29%", "motion": "stretches Li–O"}, {"frequency_cm-1": 364, "symmetry": "Au", "relative_intensity": null, "raman_active": false, "kinetic_energy": "O 99%", "motion": "stretches Bi–O"}, {"frequency_cm-1": 388, "symmetry": "B2g", "relative_intensity": null, "raman_active": true, "kinetic_energy": "O 100%"}, {"frequency_cm-1": 394, "symmetry": "Ag", "relative_intensity": null, "raman_active": true, "kinetic_energy": "Li 87%", "motion": "stretches Li–O"}, {"frequency_cm-1": 403, "symmetry": "B2u (∥ b)", "relative_intensity": 0, "raman_active": false, "kinetic_energy": "O 98%", "motion": "stretches Li–O"}, {"frequency_cm-1": 436, "symmetry": "B1u (∥ c)", "relative_intensity": 16, "raman_active": false, "kinetic_energy": "Li 64%, O 36%", "motion": "stretches Li–O"}, {"frequency_cm-1": 455, "symmetry": "B2u (∥ b)", "relative_intensity": 0, "raman_active": false, "kinetic_energy": "Li 63%, O 27%"}, {"frequency_cm-1": 457, "symmetry": "B3u (∥ a)", "relative_intensity": 9, "raman_active": false, "kinetic_energy": "Li 62%, O 38%", "motion": "stretches Li–O"}, {"frequency_cm-1": 467, "symmetry": "B1g", "relative_intensity": null, "raman_active": true, "kinetic_energy": "O 87%", "motion": "stretches Bi–O"}, {"frequency_cm-1": 470, "symmetry": "B3u (∥ a)", "relative_intensity": 53, "raman_active": false, "kinetic_energy": "O 90%", "motion": "stretches Bi–O"}, {"frequency_cm-1": 476, "symmetry": "B2u (∥ b)", "relative_intensity": 3, "raman_active": false, "kinetic_energy": "O 91%", "motion": "stretches Bi–O"}, {"frequency_cm-1": 477, "symmetry": "B3g", "relative_intensity": null, "raman_active": true, "kinetic_energy": "Li 87%", "motion": "stretches Li–O"}, {"frequency_cm-1": 480, "symmetry": "Ag", "relative_intensity": null, "raman_active": true, "kinetic_energy": "O 97%", "motion": "stretches Bi–O"}, {"frequency_cm-1": 564, "symmetry": "B1g", "relative_intensity": null, "raman_active": true, "kinetic_energy": "Li 88%", "motion": "stretches Li–O"}, {"frequency_cm-1": 597, "symmetry": "B3u (∥ a)", "relative_intensity": 1, "raman_active": false, "kinetic_energy": "O 95%", "motion": "stretches Bi–O"}, {"frequency_cm-1": 611, "symmetry": "B1g", "relative_intensity": null, "raman_active": true, "kinetic_energy": "Li 72%, O 27%", "motion": "stretches Li–O"}, {"frequency_cm-1": 615, "symmetry": "B1g", "relative_intensity": null, "raman_active": true, "kinetic_energy": "O 65%, Li 31%", "motion": "stretches Bi–O"}, {"frequency_cm-1": 626, "symmetry": "B2u (∥ b)", "relative_intensity": 50, "raman_active": false, "kinetic_energy": "O 76%, Li 23%", "motion": "stretches Bi–O and Li–O"}, {"frequency_cm-1": 657, "symmetry": "B3u (∥ a)", "relative_intensity": 0, "raman_active": false, "kinetic_energy": "Li 99%", "motion": "stretches Li–O"}, {"frequency_cm-1": 676, "symmetry": "Ag", "relative_intensity": null, "raman_active": true, "kinetic_energy": "O 95%", "motion": "stretches Bi–O"}]}}, "ground_state": {"method": "r²SCAN+rVV10", "program": "dft", "energy_above_hull_meV_per_atom": 0, "magnetic_order": "none"}, "notes_on_the_results": {"notes": ["The mode at 91i cm⁻¹ would give the strongest line if its frequency were real. No line or strength counts as a value, since the structure is unstable.", "The Born charges, as means over directions and each element's atoms, are 1.07 for Li, 3.64 for Bi and −2.36 for O. A line's dipole needn't follow from the mean Born charges, since their principal values run from 2.63 to 4.78 for Bi and from −4.47 to −1.17 for O.", "An imaginary frequency means that in r²SCAN+rVV10 the crystal would distort along that vibration. Moving the atoms along the vibration at 107i cm⁻¹ would lower the space group to C2/c."]}, "run_times": {"this_property": ["r²SCAN+rVV10 finite-difference Γ-point phonons with their ground state (16 atoms, 64 k-points): 78 s on 16 vCPUs (Intel Xeon).", "r²SCAN DFPT permittivity and Born charges with their ground state (16 atoms, 64 k-points, 432-point k-mesh for the density and further k-points of its own for the field's response): 42 s on 16 vCPUs (AMD EPYC).", "Together these used 32 vCPU-minutes."]}}